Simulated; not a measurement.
{"formula": "K2HgSe2", "space_group": "C2/m", "property": "effective masses", "method": {"name": "r²SCAN+rVV10 without spin–orbit coupling or phonons, as the bare bands' conductivity masses, averaged over each edge's carriers at 300 K", "program": "The DFT code and BoltzTraP2 26.3.1", "known_error": "In our tests against HSE06 with spin–orbit coupling, r²SCAN's mean masses were 8% off for the electrons of 12 semiconductors and 13% off for the holes of nine, which were mostly too light."}, "notes": ["A carrier's mass is the harmonic mean over directions.", "The distance to the next band is the least at one k-point, among the states within 0.1 eV of the edge.", "Spin–orbit coupling on its heavy atoms can change the masses markedly.", "Coordinates of k are in the reciprocal axes of the conventional cell.", "The remaining notes are on the crystal's structure and ground state.", "The gap in r²SCAN+rVV10 is typically 20 to 30% too narrow, by our tests."], "caution": "The crystal's structure or ground state is in some doubt; see the notes after the results.", "structure": {"cell": {"a": 6.707, "b": 6.602, "c": 8.43, "beta": 106.36}, "sites": [["K", "4i", 0.282, 0, 0.6853], ["Hg", "2a", 0, 0, 0], ["Se", "4i", 0.2177, 0, 0.2835]], "relaxed_in": "r²SCAN+rVV10", "starting_structure": "a calculated one from the Alexandria database"}, "values": {"electron_mass_mₑ": 0.39, "electron_masses_by_direction_mₑ": {"at 8° from [101]": 0.2, "at 20° from a": 0.7, "along b": 0.77}, "electron_density_of_states_mass_mₑ": 0.46, "effective_density_of_conduction_states_at_300_K_per_cm3": 7.8e+18, "conduction_bottom_at": "Γ", "distance_to_the_next_conduction_band_eV": 2.16, "hole_mass_mₑ": 1.8, "hole_masses_by_direction_mₑ": {"along b": 1.1, "at 2° from a": 2.2, "at 2° from the normal to the ab plane": 3.0}, "hole_density_of_states_mass_mₑ": 2.0, "effective_density_of_valence_states_at_300_K_per_cm3": 6.9e+19, "valence_top_at": "zone-boundary point k = (0, 0, 0.5)", "distance_to_the_next_valence_band_eV": 0.02}, "ground_state": {"method": "r²SCAN+rVV10", "program": "dft", "energy_above_hull_meV_per_atom": 22, "magnetic_order": "none"}, "notes_on_the_results": {"notes": ["The remaining notes are on the crystal's structure and ground state.", "The crystal lies 22 meV per atom above another structure of this formula, one from our own calculations in space group Pbam."]}, "run_times": {"this_property": ["r²SCAN+rVV10 single point with band energies (5 atoms, 48 k-points, bands at 95 k-points): 13 s on 4 vCPUs (Intel Xeon).", "r²SCAN+rVV10 single point with band energies, 4 runs (5 atoms, 48 k-points): from 7 s (bands at 320 k-points) to 11 s (bands at 258 k-points) on 16 vCPUs (AMD EPYC), summing to 34 s.", "BoltzTraP2, band interpolation and Boltzmann transport (5 atoms, 3 bands, 613 irreducible k-points): 9 s on 4 vCPUs (Intel Xeon).", "Together these used 11 vCPU-minutes."]}}